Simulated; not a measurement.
{"formula": "Ca3Cu2Zn2Si4", "space_group": "Immm", "property": "electric field gradients and quadrupole couplings", "method": {"name": "r²SCAN", "program": "dft", "known_error": "In our tests on 74 crystals, 83 quadrupole couplings of various elements lay typically 10% from the measured ones, and within 25% four times in five, though small ones can be far off."}, "notes": ["The gradients are for atoms at rest. Vzz is the tensor's principal value of largest size. A coupling is the size of eQVzz/h, for the isotope's tabulated quadrupole moment Q (Stone, IAEA, INDC(NDS)-0833, 2021). A site's number counts its element's sites in the structure's order."], "caution": "Some of these results are doubtful; see the notes after them.", "values": {"sites": {"Ca1": {"Vzz_1e21_V_per_m2": 0.22, "asymmetry": 0.64, "isotope": "43Ca", "quadrupole_coupling_size_MHz": 0.218, "highest_NQR_line_MHz": 0.045}, "Ca2": {"Vzz_1e21_V_per_m2": 0.28, "asymmetry": 0.43, "isotope": "43Ca", "quadrupole_coupling_size_MHz": 0.275, "highest_NQR_line_MHz": 0.058}, "Cu": {"Vzz_1e21_V_per_m2": -0.37, "asymmetry": 0.13, "Vzz_axis": "along c", "isotope": "63Cu", "quadrupole_coupling_size_MHz": 1.99, "highest_NQR_line_MHz": 0.997}, "Zn": {"Vzz_1e21_V_per_m2": 9.15, "asymmetry": 0.1, "isotope": "67Zn", "quadrupole_coupling_size_MHz": 27.0, "highest_NQR_line_MHz": 8.08}, "Si1": {"Vzz_1e21_V_per_m2": -1.84, "asymmetry": 0.37}, "Si2": {"Vzz_1e21_V_per_m2": null}}}, "structure": {"cell": {"a": 4.143, "b": 4.114, "c": 24.169}, "sites": [["Ca", "2a", 0, 0, 0], ["Ca", "4j", 0.5, 0, 0.3475], ["Cu", "4i", 0, 0, 0.2506], ["Zn", "4j", 0.5, 0, 0.0983], ["Si", "4i", 0, 0, 0.4512], ["Si", "4j", 0.5, 0, 0.198]], "relaxed_in": "r²SCAN", "starting_structure": "a calculated one from the Open Quantum Materials Database"}, "ground_state": {"method": "r²SCAN", "program": "dft", "energy_above_hull_meV_per_atom": 42, "magnetic_order": "none"}, "notes_on_the_results": {"notes": ["In 10²¹ V/m², Vzz comes out as −0.1 (asymmetry 0.96) at Si2. That isn't given as a value, since it changes much with the k-points.", "At Cu, a coarser mesh of k-points changes the gradient by 10%.", "By Löwdin's projections, Cu's d orbitals hold 9.69 electrons, and dxy + dx²−y² − (dxz + dyz)/2 − dz² is +0.01, with z along the axis of Vzz. These counts move charge from anions to cations, so they compare only between sites with like neighbours, and to about 0.03 electron. A positive imbalance makes Vzz more positive, but uneven p orbitals, which aren't counted, often outweigh it.", "At Ca1, Ca2, Zn and Si1, a coarser mesh of k-points may change the gradient by up to a quarter, or by 0.04 × 10²¹ V/m² where it is small.", "Where the asymmetry is near 1, Vzz's sign and axis say little."]}, "run_times": {"this_property": ["r²SCAN single point with electric field gradients, 2 runs (11 atoms): 13 s (480 k-points) and 20 s (960 k-points) on 16 vCPUs (Intel Xeon).", "r²SCAN single point (11 atoms, 480 k-points): 16 s on 16 vCPUs (Intel Xeon).", "Together these used 13 vCPU-minutes."]}}